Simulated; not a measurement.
{"material": "amorphous Ge₃₄S₆₆", "family": "selector and phase-change alloys", "design": {"base": "S", "second": "Ge", "second_percent": 34, "third": null, "third_percent": 0, "fourth": null, "fourth_percent": 0}, "nominal_atomic_percent": {"Ge": 34.0, "S": 66.0}, "method": "A learned potential (a NEP) cooled 6 melts of about 100 atoms (starting temperature 1200 K) at 0.7 K/ps, under 0.3 GPa, and another, PET-MAD, annealed them. r²SCAN+rVV10 then relaxed each glass's atoms and volume at 0 K. The melts were cooled under a load, which was chosen to bring six trial glasses near their measured densities. So fast a quench leaves more disorder than a real glass has, and the composition may really crystallise or unmix. VASP then calculated the cells in r²SCAN+rVV10 at one k-point, without spin. A cell counts as relaxed if no force is over 0.15 eV/Å. A learned potential proposes how the ions follow a strain or a field, and directions in which it slides are pinned. That can leave one cell's modulus a fifth too high. The moduli are Voigt's averages, an upper bound. Neighbours are counted within 0.4 Å of the sum of their covalent radii but not across four-membered rings, and their means are over the atoms. The mean bond length averages each kind of bond's median. The formation energy is from the elements' crystals and molecules, whose runs had their own cutoff and k-meshes, with no correction. The electrons' responses are plain r²SCAN's. The spectrum is of independent electrons on a finer mesh, with the empty bands raised by HSE06's shift. Tauc's line is fitted where α is 100,000 to 400,000 per cm. The index is at 1550 nm, from that spectrum alone. The index leaves out the defects' absorption, below the Tauc gap or under 0.25 eV in r²SCAN. A nearly gapless cell's index can be a fifth from the others'.", "check_against_measurements": {"summary": "Against measurements on chalcogenide films and glasses, this method's mean error, and its root-mean-square error in a change, were: density 3% low and 4% (32 cases, and 1 with no value); Young's modulus 14% low and 20% (32 cases); index 7% high and 11% (18 cases); dielectric constant κ 4% high and 24% (8 cases, and 2 with no value); Tauc gap 22% low and 29% (27 cases). Over amorphous materials of all sorts, they were 1% high and 2% for 50 bond lengths, and 1% high and 13% for 53 coordination numbers. Between like materials the Tauc gap did no better than predicting no change. There were too few cases to judge dielectric constant κ. No formation energy or thermal conductivity was compared.", "properties": {"density": {"bar": "met", "least_change_taken_as_resolved": "10%"}, "Young's modulus": {"bar": "missed, with an error in a change of 20%, against a bar of 13% and 44% for predicting no change", "least_change_taken_as_resolved": "22%"}, "refractive index": {"bar": "missed, with an error in a change of 11%, against a bar of 3.5% and 22% for predicting no change", "least_change_taken_as_resolved": "13%"}, "mean bond length": {"bar": "missed, with an error in a change of 2.7% among films, against a bar of 2% and 22% for predicting no change", "least_change_taken_as_resolved": "4%"}, "mean coordination number": {"bar": "missed, with an error in a change of 13% (15% among films), against a bar of 10% and 69% for predicting no change", "least_change_taken_as_resolved": "17%"}}, "failed": {"Tauc gap, between like materials": "an error in a change of 29%, against a bar of 9% and 24% for predicting no change"}}, "remarks": ["Tauc's line is fitted to the cells' mean r²SCAN spectrum of independent electrons, raised by that much, where α is 100,000 to 400,000 cm⁻¹."], "density_g_per_cm3": {"mean": 2.79, "standard_error": 0.035, "cells": 6}, "youngs_modulus_gpa": {"mean": 17.634, "standard_error": 1.594, "cells": 6}, "refractive_index": {"mean": 2.14, "standard_error": 0.026, "cells": 4}, "static_dielectric_constant": {"mean": 7.153, "standard_error": 0.205, "cells": 4}, "tauc_gap_ev": {"mean": 2.422, "standard_error": 0.033, "cells": 4}, "mean_coordination": {"mean": 2.66, "standard_error": 0.007, "cells": 6}, "mean_bond_length_angstrom": {"mean": 2.234, "standard_error": 0.001, "cells": 6}, "formation_energy_ev_per_atom": {"mean": -0.286, "standard_error": 0.003, "cells": 6}, "reuss_lower_bound_on_youngs_modulus_gpa": 14.443, "neighbours": {"Ge": {"Ge": {"number": 0.049, "median_distance_angstrom": 2.503}, "S": {"number": 3.843, "median_distance_angstrom": 2.235}}, "S": {"Ge": {"number": 1.98, "median_distance_angstrom": 2.235}, "S": {"number": 0.045, "median_distance_angstrom": 2.05}}}, "spectrum": {"note": "Near and below the gap it includes the defect states that so fast a quench leaves.", "photon_energy_ev": [1.4, 1.9, 2.4, 2.9, 3.4, 3.9, 4.4, 4.9, 5.4], "epsilon_2": [0.0, 0.024, 0.131, 0.457, 1.212, 2.349, 3.366, 3.927, 4.631]}, "notes_on_the_results": {"remarks": ["HSE06's highest filled and lowest empty levels at Γ, which may be a defect's, lie 2.00, 1.58, 1.90, 2.26 eV apart in the cells. It puts the six levels on each side of the gap 0.67 eV further apart, on average, than r²SCAN does.", "The cells' own indices are 2.186, 2.145, 2.163, 2.065, and those cells' mean density is 2.822 g/cm³."]}, "run_times": ["melt and quench on a learned NEP in LAMMPS, and an anneal on PET-MAD-S 1.6, 6 runs (100 atoms): 1,527 to 1,559 s each on 4 vCPUs (AMD EPYC).", "r²SCAN+rVV10 relaxation in VASP, 6 runs (100 atoms): 281 to 1,225 s each on 16 vCPUs (AMD EPYC, Intel Xeon).", "r²SCAN response to a field in VASP, 4 runs (100 atoms): 1,811 to 2,514 s each on 16 vCPUs (AMD EPYC, Intel Xeon).", "r²SCAN+rVV10 force constants in VASP, 4 runs (100 atoms): 588 to 838 s each on 16 vCPUs (AMD EPYC, Intel Xeon).", "r²SCAN+rVV10 elastic constants in VASP, 6 runs (100 atoms): 612 to 1,192 s each on 16 vCPUs (AMD EPYC, Intel Xeon).", "HSE06 levels in VASP, 4 runs (100 atoms): 140 to 203 s each on 16 vCPUs (AMD EPYC, Intel Xeon).", "r²SCAN optical spectrum in VASP, 4 runs (100 atoms): 380 to 779 s each on 16 vCPUs (AMD EPYC, Intel Xeon)."]}